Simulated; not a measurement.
{"formula": "RbY(TeO3)2", "space_group": "Pnma", "property": "an insulator's quasiparticle gap, as photoemission measures it", "method": {"name": "G₀W₀, starting from the crystal as relaxed in r²SCAN", "program": "dft", "settings": {"start": "PBE"}, "as_run": ["G₀W₀ from PBE, by the DFT code, on the structure that r²SCAN relaxed in the DFT code, with the screening's full dependence on frequency and without spin–orbit coupling or phonons."], "by_quantity": ["band gap, least direct gap: G₀W₀ from PBE"], "in_general": "One step of many-body perturbation theory corrects a starting functional's band edges for screened exchange and correlation. Excitons, phonons and spin–orbit coupling, which usually lower absorption edges, are left out. Started from r²SCAN it averaged 0.1 eV above 24 simple solids' measured gaps, and started from HSE06 0.3, scattering by 0.2. From r²SCAN, shallow filled d levels left gaps too narrow, by 1.4 eV in CuCl and 0.5 in ZnO, probably partly because our basis is incomplete. The DFT code calculates the quasiparticle levels. Our own scripts extrapolate them in plane waves and k-points, interpolate the corrections onto the crystal's denser bands, and for heavy atoms may estimate spin–orbit coupling from its effect in r²SCAN.", "caveats": ["One step of GW depends on its start. From PBE it usually leaves gaps too narrow, most with shallow filled d levels, or where it more than doubles PBE's gap."]}, "notes": ["G₀W₀ from PBE, by the DFT code, on the structure that r²SCAN relaxed in the DFT code, with the screening's full dependence on frequency and without spin–orbit coupling or phonons."], "values": {"band_gap_by_G₀W₀_from_PBE_in_eV": 5.13, "least_direct_gap_by_G₀W₀_from_PBE_in_eV": 5.13, "excess_of_the_least_direct_gap_over_the_band_gap_by_G₀W₀_from_PBE_in_eV": 0}, "structure": {"cell": {"a": 13.821, "b": 6.062, "c": 8.679}, "sites": [["Rb", "4c", 0.1338, 0.25, 0.0045], ["Y", "4c", 0.4073, 0.25, 0.7875], ["Te", "4c", 0.1954, 0.25, 0.506], ["Te", "4c", 0.4232, 0.25, 0.2165], ["O", "4c", 0.3273, 0.25, 0.5571], ["O", "4c", 0.4778, 0.25, 0.0203], ["O", "8d", 0.0081, 0.5143, 0.8003], ["O", "8d", 0.1985, 0.0131, 0.3691]], "relaxed_in": "r²SCAN", "starting_structure": "a measured one from the Crystallography Open Database"}, "notes_on_the_results": {"notes": ["Band gap by G₀W₀: 5.13 eV, direct, at Γ.", "In PBE, G₀W₀'s two edge states lie 3.18 eV apart. With bare exact exchange in place of PBE's exchange and correlation they would lie 10.9 eV apart, so screening takes back 5.8 eV. The quasiparticles' weights Z are 0.77 at the top and 0.81 at the bottom.", "Convergence: 8 k-points, with the screening and the empty bands cut off at 100 eV, give an unconverged 4.80 eV. Extrapolating the mesh, from 4 and 8 points, changes that by 0.00 eV. Extrapolating the basis, by runs with harder PAW files and cutoffs of up to 260 eV on a coarser mesh, and by a remainder that is fitted to higher cutoffs in small cells, changes it by +0.34 eV. The numerical error is about ±0.07 eV, mostly from the basis.", "Spin–orbit coupling changes r²SCAN's gap by under 0.02 eV."], "on_the_method": {"caveats": ["The numerical error is about ±0.07 eV, mostly from the basis."], "uncertainty_of_the_calculation": {"band gap": "0.07 eV"}}}, "run_times": {"this_calculation": ["G₀W₀@PBE quasiparticle energies with their ground state, 3 runs (40 atoms): from 2.6 min (2 k-points, 1,827 bands, 100 eV screening cutoff) to 10 min (2 k-points, 1,953 bands, 105 eV screening cutoff) on 16 vCPUs, summing to 20 min.", "G₀W₀@PBE quasiparticle energies with their ground state, 3 runs (40 atoms): from 11 min (8 k-points, 1,827 bands, 100 eV screening cutoff) to 59 min (2 k-points, 7,099 bands, 260 eV screening cutoff) on 60 vCPUs (AMD EPYC), summing to 86 min.", "r²SCAN single point with band energies (40 atoms, 12 k-points, bands at 2 k-points): 33 s on 4 vCPUs (Intel Xeon).", "r²SCAN+SOC single point with band energies (40 atoms, 12 k-points, with a search for the band edges over many further k-points): 31 s on 16 vCPUs (AMD EPYC).", "Together these used 92 vCPU-hours."]}}